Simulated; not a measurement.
{"series": "Permittivity and gap: perovskite BaZrO₃ with n times 1 Ca for Ba, with its cations in a quasi-random order, stress-free", "what_changes": "the share", "about": "These values are gathered from the members' own records, and the series may have further members that aren't given here. A pair of members is compared in the methods that have both. The methods disagree on it if two put it in opposite orders, each by more than any stated margin, and it's otherwise too close to tell if one is within that margin. Signs are counted likewise. A percentage is null where the mean size is within the margin. Agreement between methods doesn't show that they're right.", "quantities": [{"quantity": "1000 over the mean static permittivity", "methods_and_checks": [{"for": ["n = 0"], "about": "DFT in VASP at 0 K, in small ordered cells, from structures that the learned potential PET-MAD proposed. Each functional has its own relaxations. A ferroelectric cell's permittivity is that of one frozen domain. So a dopant or strain that makes it more polar can lower it here, and yet raise it at room temperature, by bringing the Curie point nearer. No such permittivity has a check against measurements. Of the checks against measurements that bear on such cells, r²SCAN+rVV10 passed 2 and missed none, as the members' records say."}, {"for": ["n = 1 in 8 formula units, Ba₇CaZr₈O₂₄", "n = 2 in 8 formula units, Ba₆Ca₂Zr₈O₂₄", "n = 4 in 8 formula units, Ba₄Ca₄Zr₈O₂₄", "n = 6 in 8 formula units, Ba₂Ca₆Zr₈O₂₄"], "about": "DFT in VASP at 0 K, in small ordered cells, from structures that the learned potential PET-MAD proposed. Each functional has its own relaxations. A ferroelectric cell's permittivity is that of one frozen domain. So a dopant or strain that makes it more polar can lower it here, and yet raise it at room temperature, by bringing the Curie point nearer. No such permittivity has a check against measurements. Of the checks against measurements that bear on such cells, r²SCAN+rVV10 passed 2 and missed 1, as the members' records say. It missed the check of changes with doping and alloying. A doped cell is one arrangement in one shape of cell, either of which can decide the sign of a change."}], "members": [{"member": "n = 0", "note": "Its own record lists a doubt.", "r²SCAN+rVV10": 20.6, "PBEsol": 18.0, "LDA": 20.5}, {"member": "n = 1 in 8 formula units, Ba₇CaZr₈O₂₄", "note": "By formal charges, its ions' shifts give a polarisation in µC/cm² of 8.4 in r²SCAN+rVV10, 9.8 in PBEsol and 10 in the LDA. Its own record lists a doubt.", "r²SCAN+rVV10": 22.2, "PBEsol": 20.0, "LDA": 23.0}, {"member": "n = 2 in 8 formula units, Ba₆Ca₂Zr₈O₂₄", "note": "As the cell repeats, its added Ca atoms form endless rows of sites under 4 Å apart. By formal charges, its ions' shifts give a polarisation in µC/cm² of 6.8 in r²SCAN+rVV10, 7.4 in PBEsol and 7.7 in the LDA. Its own record lists a doubt."}, {"member": "n = 4 in 8 formula units, Ba₄Ca₄Zr₈O₂₄", "note": "As the cell repeats, its added Ca atoms form an endless network of sites under 4 Å apart. By formal charges, its ions' shifts give a polarisation in µC/cm² of 15 in r²SCAN+rVV10, 8 in PBEsol and 8.5 in the LDA. Its own record lists a doubt."}, {"member": "n = 6 in 8 formula units, Ba₂Ca₆Zr₈O₂₄", "note": "As the cell repeats, its remaining Ba atoms form endless rows of sites under 4 Å apart. Its own record lists a doubt."}]}, {"quantity": "the permittivity between fields of ±1 MV/cm along the most polarisable axis", "methods_and_checks": [{"for": ["n = 0"], "about": "DFT in VASP at 0 K, in small ordered cells, from structures that the learned potential PET-MAD proposed. Each functional has its own relaxations. For such cells it has no check against measurements."}, {"for": ["n = 1 in 8 formula units, Ba₇CaZr₈O₂₄", "n = 2 in 8 formula units, Ba₆Ca₂Zr₈O₂₄", "n = 4 in 8 formula units, Ba₄Ca₄Zr₈O₂₄", "n = 6 in 8 formula units, Ba₂Ca₆Zr₈O₂₄"], "about": "DFT in VASP at 0 K, in small ordered cells, from structures that the learned potential PET-MAD proposed. Each functional has its own relaxations. For such cells it has no check against measurements. A doped cell is one arrangement in one shape of cell, either of which can decide the sign of a change."}], "members": [{"member": "n = 0", "note": "Its own record lists a doubt.", "r²SCAN+rVV10": 48.4, "PBEsol": 56.2, "LDA": 49.8}, {"member": "n = 1 in 8 formula units, Ba₇CaZr₈O₂₄", "note": "Its own record lists a doubt.", "r²SCAN+rVV10": 47.0, "PBEsol": 52.6, "LDA": 45.0}, {"member": "n = 2 in 8 formula units, Ba₆Ca₂Zr₈O₂₄", "note": "As the cell repeats, its added Ca atoms form endless rows of sites under 4 Å apart. Its own record lists a doubt."}, {"member": "n = 4 in 8 formula units, Ba₄Ca₄Zr₈O₂₄", "note": "As the cell repeats, its added Ca atoms form an endless network of sites under 4 Å apart. The field switches it in r²SCAN+rVV10. Its own record lists a doubt."}, {"member": "n = 6 in 8 formula units, Ba₂Ca₆Zr₈O₂₄", "note": "As the cell repeats, its remaining Ba atoms form endless rows of sites under 4 Å apart. Its own record lists a doubt."}]}, {"quantity": "the gap, in eV", "methods_and_checks": [{"for": ["n = 0"], "about": "DFT in VASP at 0 K, in small ordered cells, from structures that the learned potential PET-MAD proposed. Each functional has its own relaxations, but for the hybrids and any G₀W₀, which are on the r²SCAN+rVV10 structures. Of the checks against measurements that bear on such cells, HSE06 passed 1 and missed none, as the members' records say."}, {"for": ["n = 1 in 8 formula units, Ba₇CaZr₈O₂₄", "n = 2 in 8 formula units, Ba₆Ca₂Zr₈O₂₄", "n = 4 in 8 formula units, Ba₄Ca₄Zr₈O₂₄", "n = 6 in 8 formula units, Ba₂Ca₆Zr₈O₂₄"], "about": "DFT in VASP at 0 K, in small ordered cells, from structures that the learned potential PET-MAD proposed. Each functional has its own relaxations, but for the hybrids and any G₀W₀, which are on the r²SCAN+rVV10 structures. Of the checks against measurements that bear on such cells, HSE06 passed 1 and missed none, as the members' records say. A doped cell is one arrangement in one shape of cell, either of which can decide the sign of a change."}], "members": [{"member": "n = 0", "note": "Its own record lists a doubt.", "r²SCAN+rVV10": 3.74, "PBEsol": 3.25, "LDA": 3.28, "HSE06": 4.75, "dielectric-dependent hybrid": 5.07}, {"member": "n = 1 in 8 formula units, Ba₇CaZr₈O₂₄", "note": "Its own record lists a doubt.", "r²SCAN+rVV10": 3.81, "PBEsol": 3.31, "LDA": 3.34, "HSE06": 4.83, "dielectric-dependent hybrid": 5.16}, {"member": "n = 2 in 8 formula units, Ba₆Ca₂Zr₈O₂₄", "note": "As the cell repeats, its added Ca atoms form endless rows of sites under 4 Å apart. Its own record lists a doubt.", "r²SCAN+rVV10": 3.92, "PBEsol": 3.39, "LDA": 3.41, "HSE06": 4.95, "dielectric-dependent hybrid": 5.29}, {"member": "n = 4 in 8 formula units, Ba₄Ca₄Zr₈O₂₄", "note": "As the cell repeats, its added Ca atoms form an endless network of sites under 4 Å apart. Its own record lists a doubt.", "r²SCAN+rVV10": 3.91, "PBEsol": 3.41, "LDA": 3.41, "HSE06": 4.96, "dielectric-dependent hybrid": 5.32}, {"member": "n = 6 in 8 formula units, Ba₂Ca₆Zr₈O₂₄", "note": "As the cell repeats, its remaining Ba atoms form endless rows of sites under 4 Å apart. Its own record lists a doubt.", "r²SCAN+rVV10": 4.22, "PBEsol": 3.66, "LDA": 3.66, "HSE06": 5.31, "dielectric-dependent hybrid": 5.68}], "agreement": {"margin": 0.02, "all methods": {"on_each_member's_sign": {"agree": 5, "disagree": 0}, "on_each_pair's_order": {"agree": 9, "disagree": 0, "too_close_to_tell": 1}}, "PBEsol against r²SCAN+rVV10": {"on_each_member's_sign": {"agree": 5, "disagree": 0}, "on_each_pair's_order": {"agree": 9, "disagree": 0, "too_close_to_tell": 1}, "mean_difference": -0.516, "mean_absolute_difference_as_percent_of_the_mean_size": 13.2, "mean_absolute_difference_in_changes_between_members_as_percent_of_their_mean_size": 15.9}, "LDA against r²SCAN+rVV10": {"on_each_member's_sign": {"agree": 5, "disagree": 0}, "on_each_pair's_order": {"agree": 9, "disagree": 0, "too_close_to_tell": 1}, "mean_difference": -0.5, "mean_absolute_difference_as_percent_of_the_mean_size": 12.8, "mean_absolute_difference_in_changes_between_members_as_percent_of_their_mean_size": 22.4}, "HSE06 against r²SCAN+rVV10": {"on_each_member's_sign": {"agree": 5, "disagree": 0}, "on_each_pair's_order": {"agree": 9, "disagree": 0, "too_close_to_tell": 1}, "mean_difference": 1.04, "mean_absolute_difference_as_percent_of_the_mean_size": 26.5, "mean_absolute_difference_in_changes_between_members_as_percent_of_their_mean_size": 17.8}, "dielectric-dependent hybrid against r²SCAN+rVV10": {"on_each_member's_sign": {"agree": 5, "disagree": 0}, "on_each_pair's_order": {"agree": 9, "disagree": 0, "too_close_to_tell": 1}, "mean_difference": 1.38, "mean_absolute_difference_as_percent_of_the_mean_size": 35.3, "mean_absolute_difference_in_changes_between_members_as_percent_of_their_mean_size": 29.9}}}]}